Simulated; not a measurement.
{"formula": "Ge3TeSe2", "space_group": "P3m1", "property": "point defect", "of": {"defect": "N on Te's site"}, "method": {"name": "HSE06 supercell at one k-point, with the atoms held where r²SCAN+rVV10 left them after a search in PBEsol, and corrected for its size", "program": "VASP 6.6.1, with our DFT code for the band gap and the permittivities, and pydefect 0.10.1 for the correction"}, "notes": ["Charges from +1 to −1 were calculated, in a supercell of 54 atoms whose images lie 12.0 Å apart. There, at one mean-value k-point, away from Γ, VASP relaxed eight defect structures with PBEsol, and then, with r²SCAN+rVV10, the best at each charge that the defect held. A relaxation stops, often at its first step in the second functional, once it is predicted to gain under 4 meV more in the first or 8 meV in the second, and that gain is counted. One that runs out of steps may have up to 50 meV left. The size correction (after Kumagai and Oba) uses a static permittivity of 35 to 99 by axis.", "Only the nearest neighbours are listed, so longer bonds may be left out.", "A shallow level's depth isn't the hybrid's own, since the model takes its mass and permittivity from the study in r²SCAN.", "The remaining notes are on the crystal's structure and ground state.", "Without spin–orbit coupling, a narrow gap in r²SCAN+rVV10 of a compound of Sb, Te, Hg or Tl can be too wide as well as too narrow.", "With spin–orbit coupling a gap in r²SCAN+rVV10 is usually too narrow, so it needn't be nearer the real one than the gap without."], "caution": "Some of these results are doubtful; see the notes after them.", "values": {"host_band_gap_eV": 0.69, "stable_charges": [0, -1], "transition_levels": [{"charges": "0/-1", "above_valence_band_eV": 0.0, "below_conduction_band_eV": 0.69, "kind": "shallow acceptor"}]}, "structure": {"cell": {"a": 4.007, "c": 10.456}, "sites": [["Ge", "1a", 0, 0, 0], ["Ge", "1b", "1/3", "2/3", 0.323], ["Ge", "1c", "2/3", "1/3", 0.6801], ["Te", "1a", 0, 0, 0.4702], ["Se", "1b", "1/3", "2/3", 0.8038], ["Se", "1c", "2/3", "1/3", 0.1246]], "relaxed_in": "r²SCAN+rVV10", "starting_structure": "a calculated one from the Open Quantum Materials Database"}, "ground_state": {"method": "r²SCAN+rVV10", "program": "our DFT code", "energy_above_hull_meV_per_atom": 55, "magnetic_order": "none"}, "notes_on_the_results": {"notes": ["VASP then ran HSE06 on two of the defect's structures and on the perfect cell, with the atoms held. Those are the states that were stable in r²SCAN or might become so, and the hybrid hasn't tested any other charge. The valence-band top is the perfect cell's highest level, moved by r²SCAN's step from its k-point to the true top, and the gap of 0.7 eV is HSE06's by our DFT code. These values leave out spin–orbit coupling, which narrows the ground state's gap by 0.12 eV.", "As the Fermi level rises through the gap, the defect's charge goes from 0 to −1. (0/−1) is shallow: no deeper state of its hole was found, and a hydrogen-like model with a calculated band mass of 0.31 free-electron masses binds it by under 0.01 eV. No positive state was found to be stable in the gap.", "Counting from the valence-band top, the study from r²SCAN+rVV10's energies, in the same gap, has (0/−1) shallow, under 0.01 eV from the valence-band top by a hydrogen-like model.", "At a charge of −1, it has 3 Ge at 1.94 Å, where Te had 6 Ge at 2.78 to 3.19 Å (of which 3 Ge are now 3.83 Å away), and lies 0.8 Å off the site.", "In HSE06 some of the charge is in a band at a charge of 0, so that state is left out.", "These further numbers aren't settled. A state at a charge of 0 isn't counted, since some of the charge is in a band. If it is counted, then by HSE06's own states, at 0 and −1, (0/−1) lies 0.06 eV inside the valence band. The energy of so spread a hole depends on the cell. At its one k-point, the perfect crystal's highest filled level lies 0.12 eV below the valence-band top, and the hole gains up to 0.10 eV by exchange with itself."], "on_the_method": {"known_error": "Only two deep acceptors' levels were checked, which were 0.06 and 0.13 eV deeper than measured."}}, "run_times": {"this_property": ["Our DFT code, r²SCAN single point, 2 runs (6 atoms): 5 s (72 k-points) and 8 s (243 k-points) on 4 vCPUs.", "Our DFT code, r²SCAN single point with band energies (6 atoms, 192 k-points, bands at 124 k-points): 11 s on 16 vCPUs (Intel Xeon).", "Our DFT code, r²SCAN single point with band energies, 2 runs (6 atoms, 192 k-points): 6 s (bands at 15 k-points) and 14 s (bands at 39 k-points) on 4 vCPUs.", "Our DFT code, HSE06 single point with band energies, 2 runs (6 atoms, 144 k-points): 58 s (bands at 1 k-point) and 1.9 min (bands at 5 k-points) on 16 vCPUs.", "Our DFT code, r²SCAN single point with band energies (6 atoms, 144 k-points, bands at 4 k-points): 9 s on 4 vCPUs (Intel Xeon Platinum 8488C).", "Our DFT code, r²SCAN DFPT Γ-point phonons, permittivity and Born charges with their ground state (6 atoms, 243 k-points, 1,125-point k-mesh for the density and further k-points of its own for the field's response): 12 min on 4 vCPUs (Intel Xeon Platinum 8488C).", "pydefect, finite-size charge corrections, 8 runs: 2 to 3 s each on 4 vCPUs (AMD EPYC), summing to 23 s.", "Its runs, timed or not, include those on the perfect crystal, and the semilocal search for the defect's structures."]}}